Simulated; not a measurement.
{"material": "Sb(0001) on Al₂O₃(100) (β-gallia structure)", "family": "metal films on oxides and halides", "design": {"metal": "Sb(0001)", "substrate": "theta-Al2O3(100)"}, "interface": "Sb(0001) on Al₂O₃(100) (β-gallia structure)", "metal_structure": "α-arsenic", "model": "A clean film on a clean face, at 0 K. It is strained to a common cell with at least six of its atoms to a layer, and never to a smaller one or a multiple of that, even where the two lattices match, so it usually meets the face at many different sites. The work of adhesion is the work to part them, or twice the metal's surface energy if that is less. The contact angle follows from it by the Young–Dupré equation.", "method": "r²SCAN+rVV10 with PAW, in the DFT code. The learned potential PET-MAD searched for the face's reconstruction and the film's placing, and DFT relaxed the lowest that it found, with the ceramic's lower half held and the film's outer layers rigid. There is no dipole correction. Each material's crystal, the ceramic's surface energy and the metal's were calculated once beforehand, and aren't among this design's timed runs. The crystals are from the DFT code, and a surface energy whose method isn't given above is from the DFT code.", "check_against_measurements": {"summary": "The work of adhesion was compared with published wetting, mostly read at second hand (Harding 1970, Ogino 1973, Li 1992, Gladkikh 2015, and others). Nearly all is of liquid drops, whose works were divided by 0.78, the median ratio of the liquids' measured tensions to the calculated surface energies. On 46 pairs, changes were 0.73 J/m² off, against 0.84 for predicting none, but changes of substrate alone were no better than predicting none, and Fe, Co and Ni on silica came out about 1 J/m² too low. So the least change is supported only for a change of metal. A single contact angle, fitted to all pairs, does better, at 0.60. Pairs that reacted in the laboratory were left out, though some are allowed here, such as Ti on MgO. The angle was not scored, and the height and the barrier are unchecked. Three pairs that were found later, on Y₂O₃ and BaTiO₃, were missed by 0.4 to 0.6 J/m², and leave those figures nearly as they are. Only 16 of the listed crystals were compared, so the rest are unchecked, as are films of Sb, Bi and compounds.", "properties": {"work of adhesion": {"bar": "missed, with an error in a change of 0.73 J/m² where at most 0.45 was allowed, and 73% of signs right where 80% were needed", "least_change_taken_as_resolved": "0.8 J/m²"}}, "failed": {"a work of adhesion's change between two substrates": "an error in a change of 0.68 J/m², against a bar of 0.45 and 0.60 for predicting no change"}}, "work_of_adhesion_J_per_m2": 0.27, "work_to_part_J_per_m2": 0.27, "work_to_part_before_sides_relax_J_per_m2": 0.28, "work_to_part_by_PET_MAD_J_per_m2": 0.09, "given_back_as_sides_relax_J_per_m2": {"film": 0.0, "ceramic": 0.0}, "contact_angle_degrees": 95, "metal_surface_energy_J_per_m2": 0.3, "ceramic_surface_energy_mean_of_both_faces_J_per_m2": 1.01, "first_layer_above_highest_ceramic_atom_angstrom": 3.24, "first_layer_to_nearest_ceramic_atom": {"Sb–O": {"least_angstrom": 3.35, "mean_angstrom": 3.49, "film_atoms": 6, "film_atoms_near_the_least": 6, "near_means_within_angstrom": 0.35}, "Sb–Al": {"least_angstrom": 3.54, "mean_angstrom": 3.86, "film_atoms": 6, "film_atoms_near_the_least": 3, "near_means_within_angstrom": 0.35}}, "in_the_top_angstrom_of_a_cell_of_the_bare_face": "2 O and 2 Al", "area_angstrom2": 97.8, "film_principal_strains": [0.0356, -0.0296], "angle_as_laid_between_film_shortest_in_plane_bond_and_face_shortest_repeat_degrees": 0.0, "k_mesh": [3, 2, 1], "electron_barrier_with_HSE06_edges_eV": 3.0, "ceramic_HSE06_gap_on_its_mesh_eV": 6.63, "barrier_range_over_the_middle_atoms_eV": 0.24, "barrier_definition": "The bulk's HSE06 conduction edge, lined up on the electrostatic potential at the slab's middle atoms, less the slab's r²SCAN+rVV10 Fermi level. The range is the span of those atoms' line-ups. That span is between single sites of a thin, relaxed slab, and isn't the mean's error. In 173 test designs the innermost atoms alone moved the mean by at most about 0.25 eV.", "crystals": ["Al₂O₃ is indexed in C2/m, with a = 11.780 Å, b = 2.905 Å, c = 5.611 Å, β = 104.1°, as DFT relaxed it. It started from the Crystallography Open Database's entry 1200005, which PET-MAD relaxed first.", "Sb is indexed in R-3m, with a = 4.328 Å, c = 11.344 Å, as DFT relaxed it. It started from the Crystallography Open Database's entry 9009655, which PET-MAD relaxed first."], "structure_relaxed_by_PET_MAD": {"cell_angstrom": [[-8.714, 0.0, 0.0], [-2.905, -11.223, 0.0], [0.0, 0.0, 33.354]], "elements": ["O", "O", "O", "O", "O", "O", "O", "O", "O", "O", "O", "O", "Al", "Al", "Al", "Al", "Al", "Al", "Al", "Al", "Al", "Al", "Al", "Al", "O", "O", "O", "O", "O", "O", "O", "O", "O", "O", "O", "O", "Al", "Al", "Al", "Al", "Al", "Al", "Al", "Al", "Al", "Al", "Al", "Al", "O", "O", "O", "O", "O", "O", "O", "O", "O", "O", "O", "O", "O", "O", "O", "O", "O", "O", "O", "O", "O", "O", "O", "O", "Al", "Al", "Al", "Al", "Al", "Al", "Al", "Al", "Al", "Al", "Al", "Al", "O", "O", "O", "O", "O", "O", "O", "O", "O", "O", "O", "O", "Al", "Al", "Al", "Al", "Al", "Al", "Al", "Al", "Al", "Al", "Al", "Al", "O", "O", "O", "O", "O", "O", "O", "O", "O", "O", "O", "O", "Sb", "Sb", "Sb", "Sb", "Sb", "Sb", "Sb", "Sb", "Sb", "Sb", "Sb", "Sb", "Sb", "Sb", "Sb", "Sb", "Sb", "Sb", "Sb", "Sb", "Sb", "Sb", "Sb", "Sb", "Sb", "Sb", "Sb", "Sb", "Sb", "Sb", "Sb", "Sb", "Sb", "Sb", "Sb", "Sb"], "positions_angstrom": [[-8.714, -2.925, 5.5], [-5.81, -2.925, 5.5], [-8.714, -8.537, 5.5], [-2.905, -2.925, 5.5], [-5.81, -8.537, 5.5], [-2.905, -8.537, 5.5], [-8.714, -5.373, 5.529], [-5.81, -5.373, 5.529], [-8.714, -10.984, 5.529], [-2.905, -5.373, 5.529], [-5.81, -10.984, 5.529], [-2.905, -10.984, 5.529], [-7.262, -4.144, 5.748], [-4.357, -4.144, 5.748], [-7.262, -9.756, 5.748], [-1.452, -4.144, 5.748], [-4.357, -9.756, 5.748], [-10.167, -9.756, 5.748], [-8.715, -1.35, 6.349], [-5.81, -1.35, 6.349], [-8.715, -6.962, 6.349], [-2.905, -1.35, 6.349], [-5.81, -6.962, 6.349], [-2.905, -6.962, 6.349], [-7.262, -1.371, 7.364], [-4.357, -1.371, 7.364], [-7.262, -6.982, 7.364], [-1.453, -1.371, 7.364], [-4.357, -6.982, 7.364], [-10.167, -6.982, 7.364], [-7.262, -4.115, 7.562], [-4.357, -4.115, 7.562], [-7.262, -9.726, 7.562], [-1.453, -4.115, 7.562], [-4.357, -9.726, 7.562], [-10.167, -9.726, 7.562], [-8.715, -4.153, 8.522], [-5.81, -4.153, 8.522], [-8.715, -9.764, 8.522], [-2.905, -4.153, 8.522], [-5.81, -9.764, 8.522], [-2.905, -9.764, 8.522], [-7.262, -1.273, 9.262], [-4.357, -1.273, 9.262], [-7.262, -6.885, 9.262], [-1.452, -1.273, 9.262], [-4.357, -6.885, 9.262], [-10.167, -6.885, 9.262], [-8.714, -0.096, 9.298], [-5.81, -0.096, 9.298], [-8.714, -5.707, 9.298], [-2.905, -0.096, 9.298], [-5.81, -5.707, 9.298], [-2.905, -5.707, 9.298], [-8.714, -2.629, 9.436], [-5.81, -2.629, 9.436], [-8.714, -8.24, 9.436], [-2.905, -2.629, 9.436], [-5.81, -8.24, 9.436], [-2.905, -8.24, 9.436], [-7.26, -1.443, 11.197], [-4.357, -1.441, 11.197], [-7.262, -7.055, 11.198], [-1.452, -1.443, 11.196], [-4.356, -7.055, 11.197], [-10.166, -7.055, 11.197], [-7.261, -3.954, 11.313], [-4.356, -3.953, 11.312], [-7.262, -9.565, 11.318], [-1.452, -3.954, 11.313], [-4.357, -9.564, 11.317], [-10.165, -9.565, 11.317], [-8.713, -2.784, 11.379], [-5.808, -2.783, 11.379], [-8.714, -8.394, 11.384], [-2.904, -2.783, 11.379], [-5.81, -8.394, 11.384], [-2.904, -8.395, 11.384], [-7.261, -5.516, 12.086], [-4.355, -5.514, 12.083], [-7.26, -11.126, 12.091], [-1.449, -5.515, 12.086], [-4.356, -11.126, 12.085], [-10.161, -11.126, 12.088], [-8.712, -5.552, 13.064], [-5.807, -5.554, 13.059], [-8.712, -11.162, 13.071], [-2.903, -5.554, 13.059], [-5.807, -11.161, 13.066], [-2.902, -11.161, 13.059], [-8.713, -2.694, 13.278], [-5.808, -2.689, 13.28], [-8.715, -8.303, 13.291], [-2.904, -2.689, 13.278], [-5.81, -8.302, 13.29], [-2.904, -8.302, 13.29], [-7.261, -2.711, 14.282], [-4.356, -2.708, 14.284], [-7.262, -8.322, 14.297], [-1.451, -2.711, 14.282], [-4.357, -8.321, 14.294], [-10.166, -8.322, 14.299], [-8.712, -5.523, 14.883], [-5.807, -5.525, 14.874], [-8.713, -11.139, 14.893], [-2.904, -5.525, 14.874], [-5.806, -11.138, 14.885], [-2.903, -11.138, 14.872], [-7.258, -4.296, 15.115], [-4.356, -4.298, 15.107], [-7.26, -9.91, 15.128], [-1.455, -4.296, 15.115], [-4.355, -9.91, 15.125], [-10.17, -9.91, 15.129], [-7.264, -1.136, 15.138], [-4.352, -1.137, 15.148], [-7.26, -6.743, 15.149], [-1.446, -1.136, 15.136], [-4.355, -6.744, 15.153], [-10.166, -6.742, 15.15], [-8.751, -4.325, 18.656], [-13.114, -4.303, 18.661], [-11.17, -8.037, 18.631], [-15.519, -8.033, 18.647], [-13.616, -11.754, 18.646], [-9.214, -11.756, 18.636], [-15.33, -5.548, 20.164], [-10.978, -5.558, 20.154], [-9.035, -9.271, 20.142], [-13.383, -9.272, 20.152], [-11.456, -13.018, 20.106], [-15.818, -13.02, 20.147], [-10.682, -3.036, 22.562], [-6.325, -3.036, 22.562], [-13.103, -6.777, 22.562], [-8.746, -6.777, 22.562], [-15.524, -10.518, 22.562], [-11.166, -10.518, 22.562], [-8.584, -4.283, 24.072], [-12.942, -4.283, 24.072], [-11.005, -8.024, 24.072], [-15.362, -8.024, 24.072], [-13.426, -11.765, 24.072], [-9.068, -11.765, 24.072], [-15.201, -5.53, 26.343], [-10.844, -5.53, 26.343], [-8.907, -9.271, 26.343], [-13.264, -9.271, 26.343], [-11.328, -13.012, 26.343], [-15.685, -13.012, 26.343], [-10.682, -3.036, 27.854], [-6.325, -3.036, 27.854], [-13.103, -6.777, 27.854], [-8.746, -6.777, 27.854], [-15.524, -10.518, 27.854], [-11.166, -10.518, 27.854]]}, "structure_relaxed_by_DFT": {"cell_angstrom": [[-8.714, 0.0, 0.0], [-2.905, -11.223, 0.0], [0.0, 0.0, 33.354]], "elements": ["O", "O", "O", "O", "O", "O", "O", "O", "O", "O", "O", "O", "Al", "Al", "Al", "Al", "Al", "Al", "Al", "Al", "Al", "Al", "Al", "Al", "O", "O", "O", "O", "O", "O", "O", "O", "O", "O", "O", "O", "Al", "Al", "Al", "Al", "Al", "Al", "Al", "Al", "Al", "Al", "Al", "Al", "O", "O", "O", "O", "O", "O", "O", "O", "O", "O", "O", "O", "O", "O", "O", "O", "O", "O", "O", "O", "O", "O", "O", "O", "Al", "Al", "Al", "Al", "Al", "Al", "Al", "Al", "Al", "Al", "Al", "Al", "O", "O", "O", "O", "O", "O", "O", "O", "O", "O", "O", "O", "Al", "Al", "Al", "Al", "Al", "Al", "Al", "Al", "Al", "Al", "Al", "Al", "O", "O", "O", "O", "O", "O", "O", "O", "O", "O", "O", "O", "Sb", "Sb", "Sb", "Sb", "Sb", "Sb", "Sb", "Sb", "Sb", "Sb", "Sb", "Sb", "Sb", "Sb", "Sb", "Sb", "Sb", "Sb", "Sb", "Sb", "Sb", "Sb", "Sb", "Sb", "Sb", "Sb", "Sb", "Sb", "Sb", "Sb", "Sb", "Sb", "Sb", "Sb", "Sb", "Sb"], "positions_angstrom": [[-8.714, -2.925, 5.5], [-5.81, -2.925, 5.5], [-8.714, -8.537, 5.5], [-2.905, -2.925, 5.5], [-5.81, -8.537, 5.5], [-2.905, -8.537, 5.5], [-8.714, -5.373, 5.529], [-5.81, -5.373, 5.529], [-8.714, -10.984, 5.529], [-2.905, -5.373, 5.529], [-5.81, -10.984, 5.529], [-2.905, -10.984, 5.529], [-7.262, -4.144, 5.748], [-4.357, -4.144, 5.748], [-7.262, -9.756, 5.748], [-1.452, -4.144, 5.748], [-4.357, -9.756, 5.748], [-10.167, -9.756, 5.748], [-8.715, -1.35, 6.349], [-5.81, -1.35, 6.349], [-8.715, -6.962, 6.349], [-2.905, -1.35, 6.349], [-5.81, -6.962, 6.349], [-2.905, -6.962, 6.349], [-7.262, -1.371, 7.364], [-4.357, -1.371, 7.364], [-7.262, -6.982, 7.364], [-1.453, -1.371, 7.364], [-4.357, -6.982, 7.364], [-10.167, -6.982, 7.364], [-7.262, -4.115, 7.562], [-4.357, -4.115, 7.562], [-7.262, -9.726, 7.562], [-1.453, -4.115, 7.562], [-4.357, -9.726, 7.562], [-10.167, -9.726, 7.562], [-8.715, -4.153, 8.522], [-5.81, -4.153, 8.522], [-8.715, -9.764, 8.522], [-2.905, -4.153, 8.522], [-5.81, -9.764, 8.522], [-2.905, -9.764, 8.522], [-7.262, -1.273, 9.262], [-4.357, -1.273, 9.262], [-7.262, -6.885, 9.262], [-1.452, -1.273, 9.262], [-4.357, -6.885, 9.262], [-10.167, -6.885, 9.262], [-8.714, -0.096, 9.298], [-5.81, -0.096, 9.298], [-8.714, -5.707, 9.298], [-2.905, -0.096, 9.298], [-5.81, -5.707, 9.298], [-2.905, -5.707, 9.298], [-8.714, -2.629, 9.436], [-5.81, -2.629, 9.436], [-8.714, -8.24, 9.436], [-2.905, -2.629, 9.436], [-5.81, -8.24, 9.436], [-2.905, -8.24, 9.436], [-7.261, -1.445, 11.19], [-4.358, -1.442, 11.191], [-7.263, -7.059, 11.192], [-1.453, -1.445, 11.19], [-4.357, -7.06, 11.191], [-10.165, -7.059, 11.192], [-7.262, -3.96, 11.301], [-4.357, -3.957, 11.301], [-7.262, -9.57, 11.313], [-1.452, -3.96, 11.301], [-4.358, -9.568, 11.31], [-10.165, -9.569, 11.311], [-8.714, -2.789, 11.377], [-5.81, -2.787, 11.378], [-8.714, -8.4, 11.387], [-2.905, -2.787, 11.377], [-5.81, -8.4, 11.387], [-2.904, -8.4, 11.387], [-7.264, -5.517, 12.083], [-4.357, -5.516, 12.078], [-7.263, -11.128, 12.096], [-1.45, -5.517, 12.082], [-4.36, -11.129, 12.086], [-10.161, -11.129, 12.09], [-8.715, -5.551, 13.055], [-5.81, -5.558, 13.044], [-8.714, -11.163, 13.068], [-2.904, -5.559, 13.045], [-5.809, -11.161, 13.062], [-2.904, -11.161, 13.048], [-8.713, -2.7, 13.254], [-5.81, -2.69, 13.256], [-8.714, -8.307, 13.275], [-2.904, -2.691, 13.252], [-5.808, -8.306, 13.276], [-2.905, -8.305, 13.275], [-7.262, -2.712, 14.264], [-4.356, -2.707, 14.261], [-7.262, -8.326, 14.286], [-1.452, -2.714, 14.259], [-4.357, -8.325, 14.289], [-10.167, -8.324, 14.287], [-8.714, -5.521, 14.879], [-5.809, -5.526, 14.86], [-8.715, -11.144, 14.898], [-2.906, -5.527, 14.861], [-5.807, -11.143, 14.887], [-2.905, -11.141, 14.863], [-7.252, -4.295, 15.083], [-4.356, -4.301, 15.052], [-7.261, -9.914, 15.109], [-1.462, -4.296, 15.08], [-4.353, -9.914, 15.104], [-10.17, -9.913, 15.104], [-7.274, -1.142, 15.104], [-4.352, -1.145, 15.122], [-7.262, -6.741, 15.116], [-1.443, -1.142, 15.095], [-4.358, -6.745, 15.129], [-10.165, -6.742, 15.123], [-8.754, -4.35, 18.35], [-13.117, -4.301, 18.4], [-11.189, -8.059, 18.344], [-15.508, -8.046, 18.36], [-13.639, -11.748, 18.38], [-9.188, -11.752, 18.356], [-15.346, -5.566, 19.89], [-10.984, -5.576, 19.873], [-9.041, -9.271, 19.866], [-13.397, -9.28, 19.903], [-11.465, -13.032, 19.793], [-15.826, -13.028, 19.901], [-10.684, -3.029, 22.189], [-6.326, -3.029, 22.189], [-13.104, -6.77, 22.189], [-8.747, -6.77, 22.189], [-15.525, -10.51, 22.189], [-11.168, -10.51, 22.189], [-8.586, -4.276, 23.699], [-12.943, -4.276, 23.699], [-11.006, -8.017, 23.699], [-15.364, -8.017, 23.699], [-13.427, -11.757, 23.699], [-9.07, -11.757, 23.699], [-15.202, -5.523, 25.97], [-10.845, -5.523, 25.97], [-8.908, -9.264, 25.97], [-13.266, -9.264, 25.97], [-11.329, -13.004, 25.97], [-15.686, -13.004, 25.97], [-10.684, -3.029, 27.481], [-6.326, -3.029, 27.481], [-13.104, -6.77, 27.481], [-8.747, -6.77, 27.481], [-15.525, -10.51, 27.481], [-11.168, -10.51, 27.481]]}, "run_times": ["search of a film's placings with PET-MAD (156 atoms): 81 s on 16 vCPUs (AMD EPYC).", "r²SCAN+rVV10 relaxation of a slab, 5 runs (36 to 156 atoms): 27 to 188 s each on 16 vCPUs (AMD EPYC).", "r²SCAN+rVV10 relaxation of a joined cell (156 atoms): 690 s on 16 vCPUs (Intel Xeon).", "r²SCAN+rVV10 relaxation of a bare slab, 2 runs (120 atoms): 77 to 232 s each on 16 vCPUs (Intel Xeon).", "r²SCAN+rVV10 relaxation of a bare film in the DFT code, 2 runs (36 atoms): 34 to 144 s each on 16 vCPUs (AMD EPYC, Intel Xeon).", "r²SCAN+rVV10 single point of a crystal (10 atoms): 7 s on 16 vCPUs (AMD EPYC).", "HSE06 single point of a crystal (10 atoms): 13 s on 16 vCPUs (AMD EPYC).", "r²SCAN+rVV10 single point of a joined cell (156 atoms): 135 s on 16 vCPUs (Intel Xeon)."]}